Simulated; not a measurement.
{"formula": "C16H14Br2N2", "space_group": "P2_1/c", "property": "Bader charges", "method": {"name": "r²SCAN+rVV10, with Bader's analysis of the density", "program": "our DFT code", "known_error": "In our tests on over 100 crystals, our DFT code's and VASP's mean charges of an element differed by 0.01 e in the median, and by about 0.3 e at most, in perchlorates, where our DFT code's match a calculation with all the electrons."}, "notes": ["Sites are numbered by element in the order of the structure's list, and are given only where an element's atoms differ by 0.05 e or more.", "A Bader charge is not an oxidation state: in a salt it's usually smaller, and in an alloy it also counts how the atoms share the space.", "Our own script averages the atoms' charges, and gives any maximum of the density on a bond between two like atoms of a non-metal or metalloid to those atoms.", "The remaining notes are on the crystal's structure and ground state.", "In a crystal of molecules, the gap in r²SCAN+rVV10 was typically 35 to 45% narrower than by G₀W₀ in our tests."], "values": {"mean_charges_e": {"C": 0.11, "H": 0.06, "N": -1.24, "Br": -0.09}, "charges_of_unlike_sites_e": {"C1": 0.37, "C2": 0.74, "C3": -0.03, "C4": -0.02, "C5": 0.01, "C6": -0.04, "C7": -0.13, "C8": 0.01, "H1": 0.04, "H2": 0.02, "H3": 0.11, "H4": 0.04, "H5": 0.08, "H6": 0.07, "H7": 0.07}, "mean_basin_volumes_Å3": {"C": 10.1, "H": 6.1, "N": 16.4, "Br": 36.8}}, "structure": {"cell": {"a": 13.656, "b": 7.329, "c": 7.119, "beta": 96.64}, "sites": [["C", "4e", 0.0265, 0.0804, 0.4602], ["C", "4e", 0.1612, 0.0689, 0.2898], ["C", "4e", 0.1709, 0.5435, 0.4587], ["C", "4e", 0.2152, 0.0338, 0.1276], ["C", "4e", 0.2259, 0.5757, 0.3101], ["C", "4e", 0.3143, 0.0849, 0.1411], ["C", "4e", 0.3248, 0.5255, 0.3294], ["C", "4e", 0.3694, 0.0583, 0.9918], ["H", "4e", 0.0275, 0.6875, 0.0843], ["H", "4e", 0.0797, 0.1395, 0.5712], ["H", "4e", 0.0928, 0.5754, 0.4433], ["H", "4e", 0.2039, 0.1388, 0.4094], ["H", "4e", 0.193, 0.6392, 0.1806], ["H", "4e", 0.3486, 0.1471, 0.2703], ["H", "4e", 0.4454, 0.1024, 1.0024], ["N", "4e", 0.0713, 0.026, 0.2942], ["Br", "4e", 0.4016, 0.5724, 0.1284]], "relaxed_in": "r²SCAN+rVV10", "starting_structure": "a measured one from the Crystallography Open Database"}, "ground_state": {"method": "r²SCAN+rVV10", "program": "our DFT code", "energy_above_hull_meV_per_atom": 291, "magnetic_order": "none"}, "run_times": {"this_property": ["Our DFT code, r²SCAN+rVV10 single point with Bader charges (68 atoms, 60 k-points): 31 s on 16 vCPUs (AMD EPYC)."]}}